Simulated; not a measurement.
{"formula": "C14H18N4O2", "space_group": "P-1", "property": "orbital make-up of the electronic states", "method": {"name": "r²SCAN+rVV10, with Löwdin's projections of the states", "program": "our DFT code", "known_error": "In our tests on 61 crystals, our DFT code and VASP agreed within 0.05 eV on a centre and 1 point on a share nine times in ten, but another choice of orbitals often changes a share by 10 to 60% of itself, and typically moves a centre by 0.1 eV, or by 0.3 for an early metal's d and 0.7 for a metal's p."}, "notes": ["Our DFT code projects the states on free atoms' orbitals, made orthogonal by Löwdin's method, and our own script averages over energy, so counts and shares are approximate.", "A shell's centre is the mean energy of the middle 80% of its filled states, over all its element's atoms, and its marks are the means around their 10% and 90% points. Its count includes its share of the bonds, so a formally empty shell has one too.", "Energies are from the valence-band top, and states are counted down to −12 eV. A shell may have gaps between its marks, so its centre is a mean and needn't be a level. Weight in a distant band can pull a mark far out, and the centre too.", "The shares of the highest filled and the lowest empty state are means over any states that are degenerate with them. Those within 0.3 eV can differ, since a flatter band nearby can outweigh that state.", "The rest of the states lies in shells that aren't named, such as most elements' outer s, or in no orbital, as between the atoms."], "caution": "Some of these results are doubtful; see the notes after them.", "values": {"filled_shells": {"C 2p": {"electrons_per_atom": 2.8, "centre_eV": -5.36, "lower_mark_eV": -9.6, "upper_mark_eV": -2.0}, "H 1s": {"electrons_per_atom": 0.7, "centre_eV": -5.59, "lower_mark_eV": -10.1, "upper_mark_eV": -2.5}, "O 2p": {"electrons_per_atom": 4.4, "centre_eV": -4.23, "lower_mark_eV": -9.0, "upper_mark_eV": -2.0}, "N 2p": {"electrons_per_atom": 3.0, "centre_eV": -5.19, "lower_mark_eV": -9.7, "upper_mark_eV": -0.5}}, "shares_within_0.3_eV_of_the_valence_band_top_percent": {"N 2p": 64, "H 1s": 20, "C 2p": 9, "the rest": 7}, "shares_within_0.3_eV_of_the_conduction_band_bottom_percent": {"O 2p": 42, "N 2p": 30, "C 2p": 25, "the rest": 3}, "shares_of_the_highest_filled_state_percent": {"N 2p": 64, "H 1s": 20, "C 2p": 8, "the rest": 7}, "shares_of_the_lowest_empty_state_percent": {"O 2p": 42, "N 2p": 30, "C 2p": 24, "H 1s": 1, "the rest": 3}}, "structure": {"cell": {"a": 6.123, "b": 9.952, "c": 11.974, "alpha": 107.28, "beta": 102.05, "gamma": 100.8}, "sites": [["C", "2i", 0.0585, 0.4347, 0.3269], ["C", "2i", 0.0221, 0.1055, 0.8642], ["C", "2i", 0.0275, 0.7019, 0.669], ["C", "2i", 0.0744, 0.4661, 0.65], ["C", "2i", 0.1433, 0.7216, 0.2044], ["C", "2i", 0.1592, 0.7659, 0.3395], ["C", "2i", 0.1541, 0.3598, 0.9876], ["C", "2i", 0.2271, 0.2805, 0.617], ["C", "2i", 0.2411, 0.7358, 0.6439], ["C", "2i", 0.2449, 0.0774, 0.9248], ["C", "2i", 0.2915, 0.5021, 0.6269], ["C", "2i", 0.3553, 0.1883, 0.0537], ["C", "2i", 0.3842, 0.3425, 0.0505], ["C", "2i", 0.3778, 0.6393, 0.6232], ["H", "2i", 0.0498, 0.9699, 0.2297], ["H", "2i", 0.0683, 0.2166, 0.3166], ["H", "2i", 0.0305, 0.3471, 0.0422], ["H", "2i", 0.1093, 0.9143, 0.0871], ["H", "2i", 0.1349, 0.6055, 0.1698], ["H", "2i", 0.1584, 0.8797, 0.3777], ["H", "2i", 0.2254, 0.4656, 0.3111], ["H", "2i", 0.1758, 0.469, 0.9824], ["H", "2i", 0.2071, 0.9658, 0.9256], ["H", "2i", 0.2397, 0.1708, 0.6074], ["H", "2i", 0.3046, 0.7814, 0.194], ["H", "2i", 0.2437, 0.1715, 0.1119], ["H", "2i", 0.3185, 0.7509, 0.3891], ["H", "2i", 0.3662, 0.0853, 0.8699], ["H", "2i", 0.4528, 0.4246, 0.1422], ["H", "2i", 0.4643, 0.3314, 0.4012], ["H", "2i", 0.5076, 0.363, -0.0009], ["H", "2i", 0.522, 0.1731, 0.0943], ["O", "2i", 0.1809, 0.9507, 0.6255], ["O", "2i", 0.4759, 0.0813, 0.3643], ["N", "2i", 0.0369, 0.3228, 0.641], ["N", "2i", 0.0624, 0.2546, 0.864], ["N", "2i", 0.3211, 0.8775, 0.635], ["N", "2i", 0.3829, 0.3832, 0.6071]], "relaxed_in": "r²SCAN+rVV10", "starting_structure": "a measured one from the Crystallography Open Database"}, "ground_state": {"method": "r²SCAN+rVV10", "program": "our DFT code", "energy_above_hull_meV_per_atom": 245, "magnetic_order": "none"}, "notes_on_the_results": {"notes": ["What a shell has below the lowest energy that is counted, as in the 2s bands of N, O and F, is left out, so its count can be short. That limit may run through a band here, so the marks and centres of H 1s may depend on it.", "The remaining notes are on the crystal's structure and ground state.", "Its volume ends 8% smaller than in the measured structure from which it began. The calculation leaves out thermal and zero-point expansion.", "In our tests on crystals of molecules, so narrow a gap in r²SCAN+rVV10 was typically 25 to 40% narrower than HSE06's, which may itself be too narrow."]}, "run_times": {"this_property": ["Our DFT code, r²SCAN+rVV10 single point with density of states (76 atoms, 45 k-points, 300-point k-mesh for the density of states): 2.2 min on 16 vCPUs (AMD EPYC)."]}}